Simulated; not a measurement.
{"formula": "MnPaP2N6", "space_group": "C2/c", "property": "refractive index and optical absorption", "method": {"name": "r²SCAN by independent particles, moved to HSE06's gap, without excitons, local fields, phonons or spin–orbit coupling", "program": "dft", "known_error": "We have no test on magnets, and in our tests on 54 other crystals with direct gaps over 1.2 eV, it missed the refractive index measured below the gap by 3% on average."}, "notes": ["The onsets share the error of HSE06's gap. In our tests on 44 magnetic insulators of 3d metals, HSE06 missed the measured gap, mostly an edge of absorption, by 0.7 eV on average, and was usually too wide.", "Coordinates of k are in the reciprocal axes of the conventional cell.", "The remaining notes are on the crystal's structure and ground state.", "Few compounds of Pa have been made, so a missing competing phase is likelier than usual.", "r²SCAN can choose the wrong magnetic order, or give one to a crystal that really has none."], "caution": "Some of these results are doubtful; see the notes after them.", "values": {"refractive_index_at_long_wavelengths": 2.54, "electronic_permittivity": 6.47, "refractive_index_at_589_nm": 2.72, "refractive_index_at_589_nm_by_polarisation": {"at 16° from a": 2.58, "along b": 2.65, "at 34° from c": 2.93}, "birefringence_at_long_wavelengths": 0.31, "birefringence_at_589_nm": 0.349, "abbe_number": null, "onset_of_direct_absorption_at_1_per_μm_eV": 2.35, "onset_above_band_gap_eV": 0.14, "onset_of_direct_absorption_at_10_per_μm_eV": 2.92, "direct_absorption_at_589_nm_per_μm": 0, "efficiency_of_an_ideal_solar_cell_0.5_μm_thick_by_direct_absorption_percent": 12.3}, "structure": {"cell": {"a": 9.848, "b": 8.957, "c": 5.188, "beta": 107.22}, "sites": [["Mn", "4e", 0, 0.092, 0.25], ["Pa", "4e", 0, 0.6947, 0.25], ["P", "8f", 0.2133, 0.4095, 0.2796], ["N", "8f", 0.1147, 0.0956, 0.6297], ["N", "8f", 0.132, 0.258, 0.1562], ["N", "8f", 0.1498, 0.47, 0.5225]], "relaxed_in": "r²SCAN", "starting_structure": "a calculated one from the Alexandria database"}, "ground_state": {"method": "r²SCAN", "program": "dft", "energy_above_hull_meV_per_atom": 0, "magnetic_order": "antiferromagnetic"}, "notes_on_the_results": {"notes": ["Every transition is moved up by 1.36 eV, which makes the least direct gap 2.35 eV, as in HSE06. The band gap in HSE06 is 2.21 eV, and without phonons nothing is absorbed between the two.", "The transition across r²SCAN's least direct gap, at a point near k = (0.87, 0, −0.35), is weak: its Kane energy 2|p|²/m is 0.01 eV, as a mean over polarisations. No transition at that point up to 3.0 eV higher has a mean Kane energy of 1 eV.", "The polarisations' onsets lie close together: their spread, from where one reaches 1 per μm to where all do, is 0.06 eV.", "Up to 9 eV, the mean ε₂, smoothed by 0.1 eV, has peaks of 0.58 at 2.5 eV, 2.2 at 3.1 eV and 6.7 at 4.8 eV.", "The mean index rises by 0.0603 from 656 to 486 nm, for an Abbe number of 28.6, which doesn't count, since the crystal absorbs at or near those wavelengths.", "Sunlight (AM1.5G) offers 10.4 mA/cm² above the band gap of 2.21 eV, of which a film 500 nm thick on a mirror, with no reflection at its front, absorbs 7.0 by direct transitions. With only the radiative loss of a perfect absorber with that gap, a film's efficiency would be 12.3%. That is as uncertain as the absorption near the edge.", "The shift exceeds the gap that it corrects, so the strength of the absorption near the edge is uncertain. Where that absorption is strong, the index is uncertain too, even at long wavelengths. In a magnet one shift for all transitions is crude, and those within an ion's own shell, which colour many such crystals, are missing. If p, d or f levels of Pa form a band edge, spin–orbit coupling mixes them, which can brighten a weak or forbidden transition, though not one that parity forbids. r²SCAN misplaces the f levels of Pa, so the transitions from or to them are unreliable.", "The remaining notes are on the crystal's structure and ground state.", "Without a U, the gap in r²SCAN of a compound with moments on an open d shell can be several times too narrow."]}, "run_times": {"this_property": ["HSE06 single point with band energies (20 atoms, 36 k-points, bands at 7 k-points, spin-polarised): 3.4 min on 16 vCPUs (AMD EPYC).", "r²SCAN single point with independent-particle optics, 2 runs (20 atoms, 168 k-points, spin-polarised): 56 s (1 k-point for the optics, 59 empty bands) and 6.7 min (86 empty bands, k·p interpolation between the k-points) on 16 vCPUs.", "Together these used 2.9 vCPU-hours."]}}